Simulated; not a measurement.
{"formula": "FeSi", "space_group": "P2_13", "property": "sound speeds, the Debye temperature, and rough estimates of the thermal conductivity", "method": {"name": "Christoffel's equation for sound, starting from the crystal as relaxed in BLYP", "program": "dft", "run_in": "BLYP", "by_quantity": ["Debye temperature, longitudinal speed of sound, transverse speed of sound: BLYP, from the elastic constants"], "in_general": "The elastic constants, from strained cells in the ground state's own method, give the speeds and the Debye temperature. Cahill's model gives the conductivity of a glass, and Slack's formula a rough one for the crystal, with no scattering calculated and the anharmonicity guessed from Poisson's ratio. In our test on 51 measured crystals, with r²SCAN's elastic constants, Slack's was typically off by a factor of 2.6, either way. The ground state's own program gives the stresses. Our own scripts fit the elastic constants to them, and apply the published formulas."}, "values": {"longitudinal_sound_speed_of_a_polycrystal_in_km/s": 7.3, "shear_sound_speed_of_a_polycrystal_in_km/s": 4.3, "Debye_mean_of_the_sound_speeds_in_km/s": 4.75, "highest_sound_speed_in_any_direction_in_km/s": 7.62, "lowest_sound_speed_in_any_direction_in_km/s": 3.77, "acoustic_impedance_of_a_polycrystal_in_MRayl": 44.1, "Debye_temperature_from_the_elastic_constants_in_K": 626, "least_lattice_thermal_conductivity_at_300_K_by_Cahill's_model_in_W/(m_K)": 1.36, "lattice_thermal_conductivity_at_300_K_by_Slack's_formula_in_W/(m_K)": 30.9}, "structure": {"cell": {"a": 4.52}, "sites": [["Fe", "4a", 0.1191, 0.1191, 0.1191], ["Si", "4a", 0.4118, 0.4118, 0.4118]], "relaxed_in": "BLYP", "starting_structure": "a calculated one from the Materials Project"}, "notes_on_the_results": {"notes": ["Sound, from the elastic constants by the DFT code's BLYP: in a polycrystal 7.30 km/s lengthwise and 4.30 in shear, from a bulk modulus of 173 GPa, a shear modulus of 112 GPa and a density of 6.04 g/cm³. Its acoustic impedance is 44.1 MRayl.", "The three waves' speeds in km/s are 6.89, 4.71 and 4.71 along a. Over all directions they range from 3.77 to 7.62.", "Debye temperature: 626 K, from a mean speed of 4.75 km/s, which is over the single crystal's directions and weights the slowest waves most.", "Cahill's model gives 1.36 W/(m K) at 300 K for the conductivity that its lattice would have as a glass, which is roughly the least that it could have.", "Slack's formula gives 31 W/(m K) at 300 K, for 8 atoms in the primitive cell and a Grüneisen parameter of 1.42, which is only guessed from Poisson's ratio, 0.23. No scattering of phonons was calculated."]}, "run_times": {"this_calculation": ["BLYP relaxation in a fixed cell for the elastic constants, 2 runs (8 atoms, 15×15×15 k-mesh, 4 steps): 2.0 to 3.5 min each on 16 vCPUs (Intel Xeon)."]}}